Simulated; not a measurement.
{"formula": "BaLa2CrN4", "space_group": "Cmcm", "property": "orbital make-up of the electronic states", "method": {"name": "r²SCAN, with Löwdin's projections of the states", "program": "our DFT code", "known_error": "In our tests on 61 crystals, our DFT code and VASP agreed within 0.05 eV on a centre and 1 point on a share nine times in ten, but another choice of orbitals often changes a share by 10 to 60% of itself, and typically moves a centre by 0.1 eV, or by 0.3 for an early metal's d and 0.7 for a metal's p."}, "notes": ["Our DFT code projects the states on free atoms' orbitals, made orthogonal by Löwdin's method, and our own script averages over energy, so counts and shares are approximate.", "A shell's centre is the mean energy of the middle 80% of its filled states, over all its element's atoms, and its marks are the means around their 10% and 90% points. Its count includes its share of the bonds, so a formally empty shell has one too.", "What a shell has below the lowest energy that is counted, as in the 2s bands of N, O and F, is left out, so its count can be short.", "Energies are from the Fermi level, and states are counted down to −12 eV, or −17 for Ba 5p. A shell may have gaps between its marks, so its centre is a mean and needn't be a level. Weight in a distant band can pull a mark far out, and the centre too.", "Densities of states are of both spins, and are converged to about 5%, except beside narrow peaks and in dips. Those at the Fermi level are averaged over about 0.1 eV, so beside a steep edge they take in its tail.", "The rest of the states lies in shells that aren't named, such as most elements' outer s, or in no orbital, as between the atoms. Most metals' empty p shells aren't projected on, so their neighbours' counts and shares take in part of that weight.", "The empty d shell of Ba is projected on for the shares, and not for the counts.", "The d shells of Ba and La are wide enough to take in part of the neighbours' states, so their weight in the filled states and at the Fermi level can be too high.", "The f shell of La is empty in the free atom, so its count is mixed in from other states, and its weight in the filled states and at the Fermi level depends much on the projection.", "These states are calculated without spin–orbit coupling, which would split Ba 5p.", "The remaining notes are on the crystal's structure and ground state.", "r²SCAN can give a metal moments that are too large, or that the real one lacks, and can choose the wrong order."], "caution": "The crystal's structure or ground state is in some doubt; see the notes after the results.", "structure": {"cell": {"a": 3.608, "b": 12.629, "c": 12.374}, "sites": [["Ba", "4c", 0, 0.093, 0.25], ["La", "8f", 0, 0.3687, 0.0414], ["Cr", "4c", 0, 0.8216, 0.25], ["N", "4a", 0, 0, 0], ["N", "4c", 0, 0.3916, 0.25], ["N", "8f", 0, 0.2585, 0.6311]], "relaxed_in": "r²SCAN", "starting_structure": "a calculated one from the Alexandria database"}, "values": {"filled_shells": {"Ba 5p": {"electrons_per_atom": 5.9, "centre_eV": -13.6, "lower_mark_eV": -14.6, "upper_mark_eV": -13.0}, "La 5d": {"electrons_per_atom": 1.5, "centre_eV": -2.84, "lower_mark_eV": -4.4, "upper_mark_eV": -1.0}, "La 4f": {"electrons_per_atom": 0.2, "centre_eV": -2.25, "lower_mark_eV": -4.0, "upper_mark_eV": -0.8}, "Cr 3d": {"electrons_per_atom": 4.3, "centre_eV": -3.33, "lower_mark_eV": -4.6, "upper_mark_eV": -0.4}, "N 2p": {"electrons_per_atom": 4.1, "centre_eV": -2.99, "lower_mark_eV": -4.4, "upper_mark_eV": -1.5}}, "states_at_the_fermi_level_per_eV_per_atom": 0.17, "mean_states_per_eV_per_atom_in_ranges_from_the_fermi_level": {"−1.5 to 0 eV": 0.25, "−0.3 to 0 eV": 0.36, "0 to 0.3 eV": 0.18, "0 to 1.5 eV": 0.37}, "shares_at_the_fermi_level_percent": {"Cr 3d": 43, "N 2p": 24, "La 5d": 19, "Ba 5d": 5, "La 4f": 3, "the rest": 5}, "states_at_the_fermi_level_per_eV_per_atom_of_its_element": {"Ba 5d": 0.072, "La 5d": 0.13, "La 4f": 0.021, "Cr 3d": 0.59, "N 2p": 0.083}}, "ground_state": {"method": "r²SCAN", "program": "our DFT code", "energy_above_hull_meV_per_atom": 90, "magnetic_order": "antiferromagnetic"}, "notes_on_the_results": {"notes": ["Within 1.5 eV of the Fermi level the density of states, per eV and atom and averaged over about 0.1 eV, is highest (0.75) at the lower end of that range. Within 1.5 eV of the Fermi level it is lowest (0.028) at −1.10 eV.", "The remaining notes are on the crystal's structure and ground state.", "The ground state's bands, in r²SCAN, touch or overlap only slightly, and that functional can close a real gap."]}, "run_times": {"this_property": ["Our DFT code, r²SCAN single point with density of states, 2 runs (32 atoms, 90 k-points, 648-point k-mesh for the density of states, spin-polarised): 5.8 to 6.6 min each on 16 vCPUs (AMD EPYC).", "Of these, the runs added for the analysis of the shells (methods run: r²SCAN) used 1.8 vCPU-hours.", "Of these, the runs added for the analysis of the Fermi level (methods run: r²SCAN) used 92 vCPU-minutes.", "A calculation may also rest on runs that weren't added for it."]}}